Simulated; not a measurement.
{"formula": "Na2Ni2B12O21", "space_group": "C2/c", "property": "band gap and magnetic moments under pressure", "method": {"name": "r²SCAN+U (U = 2.4 eV on Ni), from cells of slightly less and more volume with the shape and atoms relaxed, at 0 K", "program": "dft", "known_error": "In our tests of r²SCAN on nine mostly stiff crystals without moments, the gap's dE/d ln V was on average 1.0 eV from the measured one and its dE/dP 7 meV per GPa, though a soft crystal's error per GPa can be many times that, and those tests say nothing of a magnet's slopes."}, "notes": ["The remaining notes are on the crystal's structure and ground state.", "In our tests on oxides of divalent Mn or Ni, the gap in r²SCAN with a U was mostly too narrow, by up to 1.8 eV.", "r²SCAN+U can choose the wrong magnetic order, or give one to a crystal that really has none."], "structure": {"cell": {"a": 22.803, "b": 4.487, "c": 17.073, "beta": 123.91}, "sites": [["Na", "8f", 0.141, 0.049, 0.4906], ["Ni", "8f", 0.0475, 0.0061, 0.1057], ["B", "8f", 0.0142, 0.4576, 0.8273], ["B", "8f", 0.0552, 0.4907, 0.9927], ["B", "8f", 0.0879, 0.1495, 0.7981], ["B", "8f", 0.1652, 0.2466, 0.2944], ["B", "8f", 0.1604, 0.4717, 0.1557], ["B", "8f", 0.2461, 0.3707, 0.8184], ["O", "4e", 0, 0.3645, 0.25], ["O", "8f", 0.0266, 0.3609, 0.4069], ["O", "8f", 0.0387, 0.2072, 0.9959], ["O", "8f", 0.0485, 0.2377, 0.7054], ["O", "8f", 0.0771, 0.2673, 0.8622], ["O", "8f", 0.1034, 0.3569, 0.5753], ["O", "8f", 0.1323, 0.2672, 0.1985], ["O", "8f", 0.1435, 0.05, 0.3344], ["O", "8f", 0.1938, 0.2834, 0.1202], ["O", "8f", 0.2079, 0.3159, 0.7246], ["O", "8f", 0.2217, 0.4259, 0.3558]], "relaxed_in": "r²SCAN+U (U = 2.4 eV on Ni)", "starting_structure": "a measured one from the Crystallography Open Database"}, "values": {"gap_slope_with_pressure_meV_per_GPa": 104, "gap_slope_with_log_volume_eV": -6.36, "least_direct_gap_slope_with_log_volume_eV": -6.36, "log_moment_slope_with_log_volume": -0.03, "hydrostatic_bulk_modulus_GPa": 61.0}, "ground_state": {"method": "r²SCAN+U", "program": "dft", "energy_above_hull_meV_per_atom": 0, "band_gap_eV": 4.13, "magnetic_order": "antiferromagnetic"}, "notes_on_the_results": {"notes": ["With 2% less and more volume (steps of 0.02 in ln V), and the shape and atoms relaxed, in the same magnetic order, the pressure changes by +1.36 and −1.08 GPa, which is a bulk modulus of 61.0 GPa. Each 1% of volume changes a by 0.40%, b by 0.39% and c by 0.28%, and the angles too.", "The r²SCAN+U gap changes by +124 meV when squeezed and by −130 meV when stretched, so dE/d ln V is −6.36 eV and dE/dP is 104.3 meV per GPa.", "The gap stays direct, so the least direct gap has nearly the same slope.", "The integral of the spin density's size, which is 0.11 μB per atom, changes by +0.06% when squeezed and by −0.06% when stretched, so d ln m/d ln V is −0.03."]}, "run_times": {"this_property": ["r²SCAN+U relaxation in a fixed cell, 7 runs (74 atoms, 60 k-points, spin-polarised): from 2.4 min (4 steps) to 8.9 min (6 steps) on 16 vCPUs, summing to 36 min.", "r²SCAN+U single point with band energies, 3 runs (74 atoms, 60 k-points, spin-polarised): from 66 s (bands at 31 k-points) to 86 s (bands at 36 k-points) on 16 vCPUs (AMD EPYC), summing to 3.8 min.", "Together these used 10 vCPU-hours."]}}